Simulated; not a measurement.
{"formula": "Sn2IF3", "space_group": "C222_1", "property": "electric field gradients and quadrupole couplings", "method": {"name": "r²SCAN", "program": "dft", "known_error": "In our tests on 74 crystals, 83 quadrupole couplings of various elements lay typically 10% from the measured ones, and within 25% four times in five, though small ones can be far off."}, "notes": ["The gradients are for atoms at rest. Vzz is the tensor's principal value of largest size. A coupling is the size of eQVzz/h, for the isotope's tabulated quadrupole moment Q (Stone, IAEA, INDC(NDS)-0833, 2021). A site's number counts its element's sites in the structure's order.", "Spin–orbit coupling is left out, which can move the gradients at and beside Sn and I. In our tests it moved some heavy elements' by next to nothing, and Bi's in Bi₂Se₃ by over half.", "The remaining notes are on the crystal's structure and ground state.", "The gap of a halide in r²SCAN is typically 25 to 35% too narrow, by our tests.", "With spin–orbit coupling a gap in r²SCAN is usually too narrow, so it needn't be nearer the real one than the gap without."], "caution": "Some of these results are doubtful; see the notes after them.", "structure": {"cell": {"a": 4.418, "b": 14.121, "c": 9.008}, "sites": [["Sn", "8c", 0.0528, 0.141, 0.0382], ["I", "4b", 0, 0.4989, 0.25], ["F", "4b", 0, 0.2068, 0.25], ["F", "8c", -0.0079, 0.2884, 0.9591]], "relaxed_in": "r²SCAN", "starting_structure": "a calculated one from the Materials Project"}, "values": {"sites": {"Sn": {"Vzz_1e21_V_per_m2": -16.1, "asymmetry": 0.17}, "I": {"Vzz_1e21_V_per_m2": 10.3, "asymmetry": 0.45, "Vzz_axis": "at 36° to its shortest bond (to Sn)", "isotope": "127I", "quadrupole_coupling_size_MHz": 172, "highest_NQR_line_MHz": 49.8}, "F1": {"Vzz_1e21_V_per_m2": 9.6, "asymmetry": 0.54}, "F2": {"Vzz_1e21_V_per_m2": 6.87, "asymmetry": 0.81}}}, "ground_state": {"method": "r²SCAN", "program": "dft", "energy_above_hull_meV_per_atom": 0, "magnetic_order": "none"}, "notes_on_the_results": {"notes": ["By Löwdin's projections, I's p orbital along the axis of Vzz holds 1.74 electrons, and the two across it 1.82 each on average. These counts move charge from anions to cations, so they compare only between sites with like neighbours, and to about 0.03 electron. In our tests an imbalance of under 0.2 electron followed the gradient poorly.", "Where the asymmetry is near 1, Vzz's sign and axis say little."]}, "run_times": {"this_property": ["r²SCAN single point with electric field gradients (12 atoms, 144 k-points): 22 s on 4 vCPUs (AMD EPYC).", "r²SCAN single point (12 atoms, 144 k-points): 34 s on 4 vCPUs (AMD EPYC).", "Together these used 3.7 vCPU-minutes."]}}